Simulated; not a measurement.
{"formula": "C18H22N2O10", "space_group": "P-1", "property": "band gap", "method": {"name": "HSE06, without phonons or spin–orbit coupling, but for the values that name the coupling", "program": "dft", "known_error": ""}, "notes": ["HSE06's band edges were sought on its k-mesh, at points where the ground state's bands lie at or near their edges, and where its own levels pointed to a narrower gap. So a place that symmetry doesn't fix is usually taken from those bands, and is only rough.", "Coordinates of k are in the reciprocal axes of the conventional cell."], "structure": {"cell": {"a": 6.813, "b": 6.881, "c": 10.325, "alpha": 95.68, "beta": 110.79, "gamma": 97.25}, "sites": [["C", "2i", 0.0051, 0.0512, 0.2125], ["C", "2i", 0.0183, 0.4711, 0.9424], ["C", "2i", 0.0357, 0.2744, 0.4604], ["C", "2i", 0.1402, 0.8755, 0.6113], ["C", "2i", 0.1543, 0.9887, 0.7355], ["C", "2i", 0.1784, 0.2053, 0.2805], ["C", "2i", 0.1907, 0.3161, 0.4054], ["C", "2i", 0.2094, 0.5619, 0.9196], ["C", "2i", 0.3421, 0.2566, 0.222], ["H", "2i", -0.0106, 0.9646, 0.1147], ["H", "2i", 0.0475, 0.3556, 0.5589], ["H", "2i", 0.0914, 0.6457, 0.1387], ["H", "2i", 0.2889, 0.1069, 0.7902], ["H", "2i", 0.3252, 0.4342, 0.4608], ["H", "2i", 0.3072, 0.9781, 0.1147], ["H", "2i", 0.3296, 0.8097, 0.3972], ["H", "2i", 0.3582, 0.5256, 0.7904], ["H", "2i", 0.4032, 0.0258, 0.6093], ["H", "2i", 0.413, 0.6633, 0.3099], ["H", "2i", 0.4715, 0.1669, 0.0825], ["O", "2i", 0.2241, 0.4689, 0.8069], ["O", "2i", 0.2916, 0.906, 0.557], ["O", "2i", 0.3381, 0.7058, 0.9965], ["O", "2i", 0.3914, 0.8005, 0.3254], ["O", "2i", 0.4574, 0.4263, 0.2586], ["N", "2i", 0.3633, 0.1247, 0.1263]], "relaxed_in": "r²SCAN+rVV10", "starting_structure": "a measured one from the Crystallography Open Database"}, "values": {"band_gap_eV": 3.19, "gap_type": "indirect", "valence_top_at": "Γ", "conduction_bottom_at": "zone-boundary point k = (−0.5, 0.5, 0.5)", "least_direct_gap_eV": 3.24, "least_direct_gap_at": "near k = (0, 0.23, 0.19)", "band_gap_with_spin_orbit_eV": 3.19}, "ground_state": {"method": "r²SCAN+rVV10", "program": "dft", "energy_above_hull_meV_per_atom": 150, "band_gap_eV": 2.39, "magnetic_order": "none"}, "notes_on_the_results": {"notes": ["Spin–orbit coupling doesn't change the gap in r²SCAN on this structure, and so is taken not to change HSE06's.", "The remaining notes are on the crystal's structure and ground state.", "Its volume ends 10% smaller than in the measured structure from which it began. The calculation leaves out thermal and zero-point expansion."]}, "run_times": {"this_property": ["HSE06 single point with band energies (52 atoms, 24 k-points, bands at 5 k-points): 23 s on 32 vCPUs (Intel Xeon).", "r²SCAN single point, 2 runs (52 atoms): 5 s (24 k-points) and 27 s (112 k-points) on 16 vCPUs.", "r²SCAN single point with band energies, 2 runs (52 atoms, 24 k-points): 8 s (bands at 29 k-points) and 25 s (bands at 91 k-points) on 16 vCPUs.", "r²SCAN+SOC single point with band energies (52 atoms, 24 k-points, with a search for the band edges over many further k-points): 30 s on 16 vCPUs (Intel Xeon).", "Together these used 38 vCPU-minutes.", "Of these, the runs added for a study of the band edges with spin–orbit coupling (methods run: r²SCAN, r²SCAN+SOC) used 25 vCPU-minutes.", "A calculation may also rest on runs that weren't added for it."]}}